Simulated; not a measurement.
{"formula": "TlGa5I6", "space_group": "C2/m", "property": "Bader charges", "method": {"name": "r²SCAN+rVV10, with Bader's analysis of the density", "program": "our DFT code", "known_error": "In our tests on over 100 crystals, our DFT code's and VASP's mean charges of an element differed by 0.01 e in the median, and by about 0.3 e at most, in perchlorates, where our DFT code's match a calculation with all the electrons."}, "notes": ["A Bader charge is not an oxidation state: in a salt it's usually smaller, and in an alloy it also counts how the atoms share the space.", "Our own script averages the atoms' charges, and gives any maximum of the density on a bond between two like atoms of a non-metal or metalloid to those atoms.", "The values leave out spin–orbit coupling.", "The remaining notes are on the crystal's structure and ground state.", "Without spin–orbit coupling, the gap in r²SCAN+rVV10 of a halide of Tl or Pb is typically about 10% too narrow."], "values": {"mean_charges_e": {"Tl": 0.56, "Ga": 0.55, "I": -0.55}, "mean_basin_volumes_Å3": {"Tl": 32.1, "Ga": 24.6, "I": 45.3}}, "structure": {"cell": {"a": 8.085, "b": 13.905, "c": 8.051, "beta": 109.32}, "sites": [["Tl", "2a", 0, 0, 0], ["Ga", "2d", 0, 0.5, 0.5], ["Ga", "4g", 0, 0.3329, 0], ["Ga", "4h", 0, 0.1636, 0.5], ["I", "4i", 0.2653, 0, 0.7502], ["I", "8j", 0.2394, 0.327, 0.74]], "relaxed_in": "r²SCAN+rVV10", "starting_structure": "a calculated one from the Alexandria database"}, "ground_state": {"method": "r²SCAN+rVV10", "program": "our DFT code", "energy_above_hull_meV_per_atom": 117, "magnetic_order": "none"}, "run_times": {"this_property": ["Our DFT code, r²SCAN+rVV10 single point with Bader charges (12 atoms, 96 k-points): 20 s on 16 vCPUs (Intel Xeon)."]}}